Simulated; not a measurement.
{"formula": "Tl3NpBr7", "space_group": "Cm", "property": "relaxed structure and formation energy", "method": {"name": "r²SCAN+rVV10", "program": "dft", "known_error": "On compounds of Pa to Cm in our tests, with or without rVV10, it missed over 50 measured formation enthalpies by 0.07 to 0.08 eV per atom and 147 volumes by 2.2% on average."}, "notes": ["A learned potential took the relaxation's first steps, and DFT finished it. No distortion of lower symmetry was looked for, except any that an order of spins or orbitals brings, so the crystal may be unstable against one.", "The values with spin–orbit coupling rest on a further run, with no atom moved and the spins started along c. All the others leave it out. With Pa to Cm we haven't tested the coupling's effect on the formation energy against measurement, and it can differ much between functionals and between programs.", "The hull is built from a list of measured and predicted phases of these elements, in the same method. Most of those were relaxed by a learned potential and then loosely by DFT, which in a few left the potential's cell as it was.", "In our tests the cohesive energies of Th to Cm missed by up to 1 eV per atom.", "Without spin–orbit coupling, which lowers free atoms of Tl, Pb, Bi and Po, the cohesive energy is too high.", "A label such as Tl1 counts that element's sites, in the structure's order.", "The formation energy is relative to hcp Tl, α-Np and solid Br₂.", "Our list of phases has no other structure of this formula, so none was compared.", "A partly filled 5f shell has several states in r²SCAN, and a calculation can end in one that is up to 0.1 eV per atom above the lowest, with another gap and another ranking of the magnetic orders.", "The moments on neptunium are the spins alone, without the orbital moment, which opposes the spin and is usually as large or larger. The real moments on neptunium, and their order, may be quite different, or they may vanish.", "Neptunium has no stable isotope, so this crystal is radioactive.", "r²SCAN+rVV10 can choose the wrong magnetic order, or give one to a crystal that really has none."], "caution": "Some of these results are doubtful; see the notes after them.", "values": {"formation_energy_eV_per_atom": -1.244, "energy_above_hull_meV_per_atom": 58, "cohesive_energy_eV_per_atom": 3.28, "band_gap_eV": 1.01, "gap_is_direct": false, "least_direct_gap_eV": 1.06, "density_g_per_cm3": 6.32, "volume_Å3_per_atom": 33.67, "magnetic_order": "ferromagnetic", "kind_of_order_is_decided_in_this_method": false, "net_moment_μB_per_formula_unit": 3.0, "formation_energy_with_spin_orbit_eV_per_atom": -1.196, "band_gap_with_spin_orbit_eV": 0.98, "dimensions_of_bonding": 3, "is_polar": true, "nearest_neighbours_Å": {"Np–Br": 2.77, "Tl–Br": 3.19}, "neighbours": {"Tl1": "7 Br at 3.21 to 3.47 Å", "Tl2": "7 Br at 3.19 to 3.59 Å", "Np": "7 Br at 2.77 to 2.96 Å", "Br1, Br2, Br3, Br4 and Br5": "1 Np at 2.77 to 2.96 Å and 3 Tl at 3.19 to 3.59 Å"}, "lowest_mixture_of_other_formulas": [{"formula": "Tl2NpBr6", "space_group": "P2_1/c", "share_of_atoms": 0.818, "formation_energy_eV_per_atom": -1.379, "structure_is_from": "Alexandria"}, {"formula": "TlBr", "space_group": "Pm-3m", "share_of_atoms": 0.182, "formation_energy_eV_per_atom": -0.954, "structure_is_from": "the Materials Project"}], "energy_above_that_mixture_meV_per_atom": 58}, "structure": {"cell": {"a": 9.269, "b": 11.253, "c": 7.548, "beta": 109.83}, "sites": [["Tl", "2a", 0, 0, 0], ["Tl", "4b", 0.0846, 0.2448, 0.4504], ["Np", "2a", 0.5029, 0, 0.9169], ["Br", "2a", 0.1726, 0, 0.6916], ["Br", "2a", 0.3807, 0, 0.2052], ["Br", "2a", 0.6721, 0, 0.6698], ["Br", "4b", 0.2379, 0.3455, 0.1477], ["Br", "4b", 0.4265, 0.2355, 0.7642]], "relaxed_in": "r²SCAN+rVV10", "before_relaxation": {"source": "a calculated one from the Alexandria database", "space_group": "Cm", "cell": {"a": 11.477, "b": 10.216, "c": 8.67, "beta": 120.7}, "sites": [["Tl", "2a", 0, 0, 0], ["Tl", "4b", 0.0062, 0.2705, 0.5194], ["Np", "2a", 0.435, 0, 0.9653], ["Br", "2a", 0.1168, 0, 0.7406], ["Br", "2a", 0.333, 0, 0.2057], ["Br", "2a", 0.6171, 0, 0.8339], ["Br", "4b", 0.1093, 0.3127, 0.2115], ["Br", "4b", 0.3424, 0.2308, 0.7436]]}}, "notes_on_the_results": {"notes": ["Another state ties with parallel spins, which are shown by convention.", "The crystal's relaxation moved far from the starting structure.", "Through its 7 Br, Tl1 shares a face with 1 Np, edges with 4 Tl and 1 Np, and corners with 6 Tl and 2 Np. Through its 7 Br, Tl2 shares edges with 5 Tl and 3 Np, and corners with 4 Tl and 1 Np. Through its 7 Br, Np shares a face with 1 Tl, edges with 7 Tl, and corners with 4 Tl.", "The magnetic order is undecided, since the lowest states are too close to rank with confidence.", "The magnetic order is in doubt, since the runs that ranked the orders may have filled the orbitals differently.", "The band gap is indirect, from a point near k = (0.6, 0.29, −0.02) to a point near k = (0, 0.62, 0). At their nearest, the two edges' k-points lie 0.30 Å⁻¹ apart. Both edges of the gap belong to the majority spin. The least direct gap within one spin lies at a point near k = (0.36, 0.66, 0.01). r²SCAN puts the filled 5f levels of neptunium too high and the empty ones too low, so the real gap may be much wider than r²SCAN's, as it was by 1.5 to 2 eV in our tests of three dioxides. Here k is in the reciprocal axes of the conventional cell."]}, "run_times": {"relaxation_and_ground_state": ["The learned potential PET-OMat, first guess at the structure, which DFT may not use (11 atoms): 8 s on 4 vCPUs (Intel Xeon).", "r²SCAN+rVV10 single point, 10 runs: from 62 s (11 atoms, 18 k-points, light settings) to 4.4 min (22 atoms, 9 k-points, spin-polarised, light settings) on 4 vCPUs (Intel Xeon), summing to 21 min.", "r²SCAN+rVV10 single point, 10 runs (spin-polarised): from 16 s (11 atoms, 48 k-points, light settings) to 9.8 min (22 atoms, 75 k-points) on 16 vCPUs, summing to 16 min.", "r²SCAN+rVV10 relaxation, 6 runs (spin-polarised): from 71 s (22 atoms, 12 k-points, 2 steps) to 6.7 min (22 atoms, 75 k-points, 2 steps) on 16 vCPUs, summing to 22 min.", "r²SCAN+rVV10 relaxation (22 atoms, 75 k-points, spin-polarised, 2 steps): 7.8 min on 32 vCPUs (Intel Xeon).", "r²SCAN+rVV10 single point with band energies, 5 runs (11 atoms, spin-polarised): from 59 s (18 k-points, bands at 19 k-points) to 2.6 min (5×5×5 k-mesh, bands at 30 k-points) on 16 vCPUs (Intel Xeon), summing to 11 min.", "r²SCAN+rVV10+SOC single point with band energies (11 atoms, 18 k-points, bands at 19 k-points): 2.2 min on 16 vCPUs (Intel Xeon).", "Together these used 19 vCPU-hours."]}}